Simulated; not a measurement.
{"formula": "BaAgInP2", "space_group": "C2/m", "property": "effective masses", "method": {"name": "r²SCAN+rVV10 without spin–orbit coupling or phonons, as the bare bands' conductivity masses, averaged over each edge's carriers at 300 K", "program": "The DFT code and BoltzTraP2 26.3.1"}, "notes": ["A carrier's mass is the harmonic mean over directions.", "The distance to the next band is the least at one k-point, among the states within 0.1 eV of the edge.", "Coordinates of k are in the reciprocal axes of the conventional cell."], "caution": "Some of these results are doubtful; see the notes after them.", "structure": {"cell": {"a": 13.183, "b": 4.313, "c": 9.307, "beta": 98.81}, "sites": [["Ba", "4i", 0.1623, 0, 0.1828], ["Ag", "4i", 0.163, 0, 0.5649], ["In", "4i", 0.4433, 0, 0.3094], ["P", "4i", 0.1253, 0, 0.8356], ["P", "4i", 0.3697, 0, 0.5804]], "relaxed_in": "r²SCAN+rVV10", "starting_structure": "a calculated one from the Alexandria database"}, "values": {"electron_mass_mₑ": 0.19, "electron_masses_by_direction_mₑ": {"along b": 0.12, "at 2° from a": 0.22, "at 2° from the normal to the ab plane": 0.33}, "electron_density_of_states_mass_mₑ": 0.19, "effective_density_of_conduction_states_at_300_K_per_cm3": 2.1e+18, "conduction_bottom_at": "Γ", "distance_to_the_next_conduction_band_eV": 0.63, "hole_mass_mₑ": 0.56, "hole_masses_by_direction_mₑ": {"along b": 0.24, "at 4° from the normal to the ab plane": 1.2, "at 4° from a": 3.0}, "hole_density_of_states_mass_mₑ": 0.95, "effective_density_of_valence_states_at_300_K_per_cm3": 2.3e+19, "valence_top_at": "zone-boundary point k = (0, 0, 0.5)", "distance_to_the_next_valence_band_eV": 0.48}, "ground_state": {"method": "r²SCAN+rVV10", "program": "dft", "energy_above_hull_meV_per_atom": 99, "magnetic_order": "none"}, "notes_on_the_results": {"notes": ["The gap of these bands, 0.31 eV, is well under HSE06's with spin–orbit coupling, 0.65, so a light band's mass is probably too light.", "The remaining notes are on the crystal's structure and ground state.", "In r²SCAN+rVV10, a gap as narrow as this crystal's is often half the real one, or less."], "on_the_method": {"known_error": "These bands' gap is far from HSE06's, which our tests don't cover, and a light band's mass can then be off by a factor of two or more."}}, "run_times": {"this_property": ["r²SCAN+rVV10 single point with band energies, 6 runs (10 atoms, 108 k-points): from 8 s (bands at 58 k-points) to 15 s (bands at 320 k-points) on 16 vCPUs (AMD EPYC), summing to 68 s.", "BoltzTraP2, band interpolation and Boltzmann transport (10 atoms, 4 bands, 683 irreducible k-points): 22 s on 4 vCPUs (Intel Xeon).", "Together these used 20 vCPU-minutes."]}}